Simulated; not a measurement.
{"formula": "Cs3Sm2HoTe6", "space_group": "C2/m", "property": "relaxed structure and formation energy", "method": {"name": "r²SCAN+rVV10", "program": "our DFT code"}, "notes": ["A learned potential took the relaxation's first steps, and DFT finished it. No distortion of lower symmetry was looked for, except any that an order of spins or orbitals brings, so the crystal may be unstable against one.", "The values with spin–orbit coupling rest on a further run, with no atom moved. All the others leave it out. In our tests on six compounds, our DFT code and VASP differed by 0.01 eV per atom on average in the coupling's effect on the formation energy.", "The hull is built from a list of measured and predicted phases of these elements, in the same method. Most of those were relaxed by a learned potential and then loosely by DFT, which in a few left the potential's cell as it was.", "A label such as Cs1 counts that element's sites, in the structure's order.", "The formation energy is relative to bcc Cs, rhombohedral Sm, hcp Ho (taken without spin, though weak 5d moments would lower that metal by about 20 meV per atom in r²SCAN with 4f frozen) and trigonal Te.", "Our list of phases has no other structure of this formula, so none was compared.", "Sm and Ho are calculated as trivalent, with their 4f electrons held in the core, so those moments and levels are left out. Their PAW files are pslibrary's, regenerated with an added f projector that was set by agreement with VASP.", "Holding 4f in the core leaves false steps in formation energy from one lanthanide to the next. The energy above the hull mostly cancels these steps. A frozen 4f shell overstates the lanthanides' contraction. In our r²SCAN tests against measured cells, insulators' volumes were typically 2% too large with Pr or Nd and 1 to 2% too small with Dy to Tm, against 0.5% too large with Y, La or Lu. Sm's empty 4f level may really lie below the conduction band, and narrow the gap.", "The gap in r²SCAN+rVV10 is typically 20 to 30% too narrow, by our tests.", "With spin–orbit coupling a gap in r²SCAN+rVV10 is usually too narrow, so it needn't be nearer the real one than the gap without.", "Its values with spin–orbit coupling are our DFT code's without it, plus the changes that VASP finds in r²SCAN, since our DFT code can't add it with our PAW files that hold 4f electrons in the core."], "structure": {"cell": {"a": 7.86, "b": 13.613, "c": 9.244, "beta": 106.47}, "sites": [["Cs", "2a", 0, 0, 0], ["Cs", "4g", 0, 0.3311, 0], ["Sm", "4h", 0, 0.1664, 0.5], ["Ho", "2d", 0, 0.5, 0.5], ["Te", "4i", 0.2372, 0, 0.6941], ["Te", "8j", 0.2281, 0.3362, 0.693]], "relaxed_in": "r²SCAN+rVV10", "before_relaxation": {"source": "a calculated one from the Alexandria database", "space_group": "C2/m", "cell": {"a": 7.969, "b": 13.803, "c": 9.318, "beta": 106.57}, "sites": [["Cs", "2a", 0, 0, 0], ["Cs", "4g", 0, 0.3314, 0], ["Sm", "4h", 0, 0.1664, 0.5], ["Ho", "2d", 0, 0.5, 0.5], ["Te", "4i", 0.2364, 0, 0.6921], ["Te", "8j", 0.2276, 0.3361, 0.6913]]}}, "values": {"formation_energy_eV_per_atom": -1.671, "energy_above_hull_meV_per_atom": 2, "band_gap_eV": 1.5, "gap_is_direct": false, "least_direct_gap_eV": 2.06, "density_g_per_cm3": 5.71, "volume_Å3_per_atom": 39.52, "magnetic_order_without_4f_moments": "none", "formation_energy_with_spin_orbit_eV_per_atom": -1.657, "band_gap_with_spin_orbit_eV": 1.2, "least_direct_gap_with_spin_orbit_eV": 1.93, "dimensions_of_bonding": 3, "is_polar": false, "nearest_neighbours_Å": {"Ho–Te": 3.09, "Sm–Te": 3.15, "Cs–Te": 3.76}, "neighbours": {"Cs1": "6 Te (4 at 3.76 and 2 at 3.80 Å)", "Cs2": "6 Te (2 at 3.76, 2 at 3.77 and 2 at 3.79 Å)", "Sm": "6 Te at 3.15 Å [SmTe₆ octahedron, angles 86 to 93°]", "Ho": "6 Te (4 at 3.09 and 2 at 3.10 Å) [HoTe₆ octahedron]", "Te1": "1 Ho at 3.10 Å, 2 Sm at 3.15 Å and 3 Cs (2 at 3.77 and 1 at 3.80 Å)", "Te2": "1 Ho at 3.09 Å, 2 Sm at 3.15 Å and 3 Cs (2 at 3.76 and 1 at 3.79 Å)"}, "lowest_mixture_of_other_formulas": [{"formula": "CsSmTe2", "space_group": "R-3m", "share_of_atoms": 0.667, "formation_energy_eV_per_atom": -1.682, "structure_is_by_analogy": true}, {"formula": "CsHoTe2", "space_group": "P6_3/mmc", "share_of_atoms": 0.333, "formation_energy_eV_per_atom": -1.654, "structure_is_by_analogy": true}], "energy_above_that_mixture_meV_per_atom": 2}, "notes_on_the_results": {"notes": ["Through its 6 Te, Sm shares edges with 3 Sm and 3 Ho. Through its 6 Te, Ho shares edges with 6 Sm. That count leaves out Cs.", "No moments survive from a start with parallel spins.", "The band gap is indirect, from Γ to the zone-boundary point k = (0, 1, 0). The least direct gap lies at a point near k = (0.51, 0.3, −0.45). Here k is in the reciprocal axes of the conventional cell.", "In VASP's r²SCAN, the gap with spin–orbit coupling is 1.24 eV, against 1.54 eV without it. Its band edges weren't searched for again with spin–orbit coupling, so its gap with that may be too wide."], "on_the_method": {"known_error": "On compounds with a large volume per atom in our tests, it missed measured formation enthalpies by 0.06 eV per atom and volumes by 1.7% on average. Its competing phases and elements may have used any of our builds. Put on one zero, their energies agreed within 0.13 meV per atom in nine of ten, but about one magnetic run in fifty ended in another state."}}, "run_times": {"relaxation_and_ground_state": ["The learned potential PET-OMat, first guess at the structure, which DFT may not use (12 atoms): 8 s on 4 vCPUs (Intel Xeon).", "Our DFT code, r²SCAN+rVV10 single point (12 atoms, 3×3×3 k-mesh, spin-polarised): 69 s on 4 vCPUs (Intel Xeon).", "Our DFT code, r²SCAN+rVV10 relaxation, 2 runs (12 atoms): 11 s (3×3×3 k-mesh, 6 steps) and 26 s (100 k-points, 2 steps) on 16 vCPUs.", "Our DFT code, r²SCAN+rVV10 single point with band energies, 3 runs (12 atoms, 3×3×3 k-mesh): from 7 s (bands at 45 k-points) to 23 s (bands at 53 k-points) on 16 vCPUs, summing to 52 s."]}}